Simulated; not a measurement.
{"formula": "La4Ru2Ag", "space_group": "P1", "property": "orbital make-up of the electronic states", "method": {"name": "r²SCAN, with Löwdin's projections of the states", "program": "our DFT code", "known_error": "In our tests on 61 crystals, our DFT code and VASP agreed within 0.05 eV on a centre and 1 point on a share nine times in ten, but another choice of orbitals often changes a share by 10 to 60% of itself, and typically moves a centre by 0.1 eV, or by 0.3 for an early metal's d and 0.7 for a metal's p."}, "notes": ["Our DFT code projects the states on free atoms' orbitals, made orthogonal by Löwdin's method, and our own script averages over energy, so counts and shares are approximate.", "A shell's centre is the mean energy of the middle 80% of its filled states, over all its element's atoms, and its marks are the means around their 10% and 90% points. Its count includes its share of the bonds, so a formally empty shell has one too.", "Energies are from the Fermi level, and states are counted down to −12 eV, or −17 for La 5d. A shell may have gaps between its marks, so its centre is a mean and needn't be a level. Weight in a distant band can pull a mark far out, and the centre too.", "Densities of states are of both spins, and are converged to about 5%, except beside narrow peaks and in dips. Those at the Fermi level are averaged over about 0.1 eV, so beside a steep edge they take in its tail.", "The rest of the states lies in shells that aren't named, such as most elements' outer s, or in no orbital, as between the atoms. Most metals' empty p shells aren't projected on, so their neighbours' counts and shares take in part of that weight.", "The d shell of La is wide enough to take in part of the neighbours' states, so its weight in the filled states and at the Fermi level can be too high.", "The f shell of La is empty in the free atom, so its count is mixed in from other states, and its weight in the filled states and at the Fermi level depends much on the projection."], "values": {"filled_shells": {"La 5d": {"electrons_per_atom": 2.1, "centre_eV": -1.8, "lower_mark_eV": -3.5, "upper_mark_eV": -0.3}, "La 4f": {"electrons_per_atom": 0.2, "centre_eV": -1.68, "lower_mark_eV": -3.0, "upper_mark_eV": -0.4}, "Ru 4d": {"electrons_per_atom": 7.4, "centre_eV": -2.0, "lower_mark_eV": -3.0, "upper_mark_eV": -1.0}, "Ag 4d": {"electrons_per_atom": 9.7, "centre_eV": -5.15, "lower_mark_eV": -5.5, "upper_mark_eV": -4.8}}, "states_at_the_fermi_level_per_eV_per_atom": 0.75, "mean_states_per_eV_per_atom_in_ranges_from_the_fermi_level": {"−1.5 to 0 eV": 0.88, "−0.3 to 0 eV": 0.66, "0 to 0.3 eV": 0.81, "0 to 1.5 eV": 0.99}, "shares_at_the_fermi_level_percent": {"La 5d": 61, "Ru 4d": 14, "La 4f": 5, "Ag 4d": 1, "the rest": 19}, "states_at_the_fermi_level_per_eV_per_atom_of_its_element": {"La 5d": 0.8, "La 4f": 0.069, "Ru 4d": 0.37, "Ag 4d": 0.039}}, "structure": {"cell": {"a": 7.43, "b": 7.572, "c": 7.649, "alpha": 69.85, "beta": 84.9, "gamma": 76.87}, "sites": [["La", "1a", 0, 0, 0], ["La", "1a", 0.011, 0.4716, 0.0507], ["La", "1a", 0.3932, 0.6392, 0.6981], ["La", "1a", 0.4061, 0.1715, 0.5795], ["La", "1a", 0.5011, 0.1663, 0.0447], ["La", "1a", 0.5415, 0.641, 0.1588], ["La", "1a", 0.8414, 0.8031, 0.5696], ["La", "1a", 0.8646, 0.2898, 0.5558], ["Ru", "1a", 0.1494, 0.3592, 0.7527], ["Ru", "1a", 0.6974, 0.8724, 0.854], ["Ru", "1a", 0.6915, 0.4666, 0.8552], ["Ru", "1a", 0.7788, 0.2411, 0.2755], ["Ag", "1a", 0.1584, 0.604, 0.3626], ["Ag", "1a", 0.1773, 0.0034, 0.3561]], "relaxed_in": "r²SCAN", "starting_structure": "a calculated one from the Alexandria database"}, "ground_state": {"method": "r²SCAN", "program": "our DFT code", "energy_above_hull_meV_per_atom": 61, "magnetic_order": "none"}, "notes_on_the_results": {"notes": ["Within 1.5 eV of the Fermi level the density of states, per eV and atom and averaged over about 0.1 eV, is highest (1.64) at the lower end of that range. Within 1.5 eV of the Fermi level it is lowest (0.62) at −0.35 eV."]}, "run_times": {"this_property": ["Our DFT code, r²SCAN single point with density of states (14 atoms, 5×5×5 k-mesh, 810-point k-mesh for the density of states): 3.9 min on 16 vCPUs (AMD EPYC)."]}}